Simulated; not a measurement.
{"title": "Infrared bands of the groups that end hydroxylated hexagonal La₂O₃(0001), with 10.0 OH per nm²", "sort": "a face's ending", "surface": "hydroxylated hexagonal La₂O₃(0001), with 10.0 OH per nm²", "series": [{"series": "faces that are ended with OH", "what_changes": "the surface", "here": "hydroxylated hexagonal La₂O₃(0001), with 10.0 OH per nm²"}], "method": {"structures": "The slab was cut from the bulk crystal, with 2 layers of five planes, of which the lowest is held. Water was split on it, at places that were sought with the learned potential PET-MAD and ranked in r²SCAN+rVV10. Its top layer is an oxyhydroxide, with one OH in twelve buried. Its back is bare and relaxed. The ending has many forms. This is the lowest that a search found in this cell, and an adsorbate may bring about a lower one. r²SCAN+rVV10 in our DFT code relaxed the slab. The periodic cell is 11.79 by 11.79 Å at 120°, with about 10 Å of vacuum along z. For this record each method relaxed all but the 45 held atoms again, in that same cell, by our quasi-Newton optimiser on VASP's forces, to 0.015 eV/Å unless a doubt says otherwise.", "dft": "Plane-wave PAW DFT in VASP 6.6.1, with a cutoff of 520 eV, the Γ point alone, Gaussian smearing of 0.01 eV, a dipole correction, and no spin unless a note says so. A value is r²SCAN+rVV10's unless it names another method.", "vibrations": "Each method's force constants are from central differences of its forces, at ±0.03 Å, or ±0.015 Å for an H on C, N, O, F or another H. Only the atoms whose positions are listed move: the top's ending groups, and usually the atoms that hold them. The others are held in place, and atoms that a translation of the slab relates share their constants.", "bands": "A band gathers nearby modes with one assignment, and gives their summed intensity and their mean wavenumber, weighted by the intensities of r²SCAN+rVV10's modes. Another method's modes, and those with every moving H replaced by D, are matched by overlap, and left out where that is poor. Modes under 300 cm⁻¹ aren't given, nor the slab's own, nor most that are dark because like groups move out of phase. A band's coupling is the kinetic energy that the held neighbours would have as free masses, as a share of its own. It's stated from 4%, where the band is less sure, and the band is left out from 8%, or from 30% for a ligand's own motion. Some that are given still lie among the slab's own phonons, and would mix with them.", "assignments": "Our code makes the assignments, by each bond's share of the potential energy and the bends' kinetic energies. Shares are rough for bends, and for bonds in a ring or a bridge, so a name with a share under half is unsure too. “On” lists a group's bonded neighbours, and a dash says nothing of a bond's order. Symmetric and antisymmetric compare a bridge's bonds to like atoms, and otherwise the like bonds of the atom that is named first. A group is called hydrogen-bonded if its H points towards a C, N, O or F within 2.2 Å, and weakly so within 2.6 Å. Those limits are 2.3 and 2.9 Å for a heavier chalcogen or halogen, and 1.8 and 2.05 Å for a hydride. A force constant is the Cartesian one between the bond's two atoms, along the bond, and not a valence one.", "intensities": "An intensity is the usual double-harmonic one, per mole of cells, for only the named directions of the field. The normal one is from the slope of the whole cell's dipole, so it includes the slab's screening, and is that for a field in the vacuum. The in-plane one sums both directions, from PBEsol's Born charges by perturbation theory, with no dipole correction. These are rough on so few k-points, and what their sum misses zero by is taken off the slab's own heavy atoms. ", "anharmonicity": "“With anharmonicity” is an estimate for stretches of H, which takes each bond as a Morse oscillator whose exponent is from DFT's forces at ±0.06 Å, with one exponent for all of a carbon's H. It's rough for hydrogen-bonded groups."}, "known_errors": ["Against 27 measured bands of groups on oxides and nitrides, mostly as powders or films, r²SCAN+rVV10's wavenumbers (with anharmonicity for stretches of H, and otherwise harmonic) are a median 1.5% off, or 27 cm⁻¹, with 11 too high. 25 are within 6%, and the worst is 9% off. Of 24 differences of 20 cm⁻¹ or more between like bands, 19 have the right sign, and their median error is 60%. 2 more measured bands couldn't be matched with a calculated one. 1 hadn't finished, and couldn't turn the verdict. That missed our marks, which were a median of 2.5%, nine in ten within 6%, four signs in five, and differences to 50%.", "Intensities weren't checked on surfaces. In 21 measured bands of 8 small gases, r²SCAN+rVV10's are a median 18% off, and lie between 0.7 and 1.6 times the measured ones, which are themselves unsure by 10 to 20%.", "On 10 structures, letting one more shell of atoms move moved the bands above 1200 cm⁻¹ by a median of under 0.1% (at most 0.9%), and moved or split the lower ones by a median 0.7% (at most 7.4%). The former's intensities of over 10 km/mol changed by a median of under 1% (at most 87%).", "On 10 structures, a cutoff of 800 eV with finer grids (or on a metal a finer k-mesh and semicore shells) moved the bands above 1200 cm⁻¹ by a median 0.4% (at most 0.9%), and moved or split the lower ones by a median 0.2% (at most 2.1%). The former's intensities of over 10 km/mol changed by a median 3% (at most 25%).", "Wavenumbers are unscaled, and are for this one structure at rest, with its periodic images moving in phase. Overtones, Fermi resonances, line widths, temperature, other conformers and sites, and coupling to groups that are held are all left out."], "on_this_surface": {"moving_atoms": "H₁₂O₁₂", "modes_given": "38 of 72", "bands": [{"assignment": "O–H stretch of weakly hydrogen-bonded OH on two La", "at": "O101", "mixed_with": "O–H stretch of OH on three La (17%)", "modes": 1, "harmonic_per_cm": {"r²SCAN+rVV10": 3797, "rev-vdW-DF2": 3673, "PBEsol": 3680}, "with_anharmonicity_per_cm": 3609, "harmonic_with_D_per_cm": 2763, "normal_intensity_km_per_mol": {"r²SCAN+rVV10": 1.4, "rev-vdW-DF2": 0.7, "PBEsol": 0.1}, "in_plane_intensity_km_per_mol": {"PBEsol": 8.2}, "bond_Å": {"r²SCAN+rVV10": 0.962, "rev-vdW-DF2": 0.972, "PBEsol": 0.973}, "force_constant_eV_per_Å2": 49.5, "hydrogen_bond": "2.56 Å from H to O"}, {"assignment": "O–H stretch of OH on three La", "at": "O87 O88 O90 O91 O92 O100 O102", "modes": 7, "harmonic_per_cm": {"r²SCAN+rVV10": 3795, "rev-vdW-DF2": 3672, "PBEsol": 3691}, "range_per_cm": [3764, 3817], "by_field_per_cm": {"normal": 3802, "in_plane": 3785}, "with_anharmonicity_per_cm": 3607, "harmonic_with_D_per_cm": 2762, "normal_intensity_km_per_mol": {"r²SCAN+rVV10": 42, "rev-vdW-DF2": 40, "PBEsol": 50}, "in_plane_intensity_km_per_mol": {"PBEsol": 46}, "bond_Å": {"r²SCAN+rVV10": 0.962, "rev-vdW-DF2": 0.972, "PBEsol": 0.972}, "force_constant_eV_per_Å2": 49.9}, {"assignment": "O–H stretch of weakly hydrogen-bonded OH on three La", "at": "O89", "modes": 1, "harmonic_per_cm": {"r²SCAN+rVV10": 3778, "rev-vdW-DF2": 3651, "PBEsol": 3462}, "with_anharmonicity_per_cm": 3588, "harmonic_with_D_per_cm": 2750, "normal_intensity_km_per_mol": {"r²SCAN+rVV10": 6.1, "rev-vdW-DF2": 5.7, "PBEsol": 8.4}, "in_plane_intensity_km_per_mol": {"PBEsol": 420}, "bond_Å": {"r²SCAN+rVV10": 0.963, "rev-vdW-DF2": 0.973, "PBEsol": 0.984}, "force_constant_eV_per_Å2": 49.0, "hydrogen_bond": "2.27 Å from H to O"}, {"assignment": "O–H stretch of weakly hydrogen-bonded OH on three La", "at": "O86", "modes": 1, "harmonic_per_cm": {"r²SCAN+rVV10": 3719, "rev-vdW-DF2": 3582, "PBEsol": 3501}, "with_anharmonicity_per_cm": 3527, "harmonic_with_D_per_cm": 2707, "normal_intensity_km_per_mol": {"r²SCAN+rVV10": 6.2, "rev-vdW-DF2": 6.0, "PBEsol": 4.6}, "in_plane_intensity_km_per_mol": {"PBEsol": 61}, "bond_Å": {"r²SCAN+rVV10": 0.966, "rev-vdW-DF2": 0.977, "PBEsol": 0.983}, "force_constant_eV_per_Å2": 47.6, "hydrogen_bond": "2.23 Å from H to O"}, {"assignment": "O–H stretch of hydrogen-bonded OH on two La", "at": "O93", "modes": 1, "harmonic_per_cm": {"r²SCAN+rVV10": 3669, "rev-vdW-DF2": 3531, "PBEsol": 3478}, "harmonic_with_D_per_cm": 2671, "normal_intensity_km_per_mol": {"r²SCAN+rVV10": 5.0, "rev-vdW-DF2": 4.8, "PBEsol": 8.2}, "in_plane_intensity_km_per_mol": {"PBEsol": 420}, "bond_Å": {"r²SCAN+rVV10": 0.969, "rev-vdW-DF2": 0.98, "PBEsol": 0.985}, "force_constant_eV_per_Å2": 46.4, "hydrogen_bond": "2.12 Å from H to O"}, {"assignment": "O–H stretch of hydrogen-bonded OH on three La", "at": "O66", "modes": 1, "harmonic_per_cm": {"r²SCAN+rVV10": 3085, "rev-vdW-DF2": 2946, "PBEsol": 2806}, "harmonic_with_D_per_cm": 2252, "normal_intensity_km_per_mol": {"r²SCAN+rVV10": 15, "rev-vdW-DF2": 14, "PBEsol": 14}, "in_plane_intensity_km_per_mol": {"PBEsol": 2900}, "bond_Å": {"r²SCAN+rVV10": 0.992, "rev-vdW-DF2": 1.006, "PBEsol": 1.016}, "force_constant_eV_per_Å2": 34.1, "hydrogen_bond": "1.64 Å from H to O"}, {"assignment": "bend of OH on three La", "at": "O66", "modes": 1, "harmonic_per_cm": {"r²SCAN+rVV10": 1093, "rev-vdW-DF2": 1072, "PBEsol": 1105}, "harmonic_with_D_per_cm": 777, "normal_intensity_km_per_mol": {"r²SCAN+rVV10": 0.1, "rev-vdW-DF2": 0.1, "PBEsol": 0.1}, "in_plane_intensity_km_per_mol": {"PBEsol": 69}}, {"assignment": "bend of OH on three La", "at": "O66", "modes": 1, "harmonic_per_cm": {"r²SCAN+rVV10": 899, "rev-vdW-DF2": 901, "PBEsol": 941}, "harmonic_with_D_per_cm": 644, "normal_intensity_km_per_mol": {"r²SCAN+rVV10": 2.2, "rev-vdW-DF2": 1.7, "PBEsol": 1.5}, "in_plane_intensity_km_per_mol": {"PBEsol": 94}}, {"assignment": "bend of OH on two La", "at": "O93", "modes": 1, "harmonic_per_cm": {"r²SCAN+rVV10": 755, "rev-vdW-DF2": 752, "PBEsol": 802}, "harmonic_with_D_per_cm": 548, "normal_intensity_km_per_mol": {"r²SCAN+rVV10": 1.4, "rev-vdW-DF2": 1.1, "PBEsol": 1.3}, "in_plane_intensity_km_per_mol": {"PBEsol": 220}}, {"assignment": "bend of OH on three La", "at": "O86", "modes": 1, "harmonic_per_cm": {"r²SCAN+rVV10": 741, "rev-vdW-DF2": 738, "PBEsol": 842}, "harmonic_with_D_per_cm": 537, "normal_intensity_km_per_mol": {"r²SCAN+rVV10": 2.2, "rev-vdW-DF2": 1.3, "PBEsol": 0.5}, "in_plane_intensity_km_per_mol": {"PBEsol": 110}}, {"assignment": "bend of OH on three La", "at": "O86 O87 O89 O90 O91 O92 O102", "mixed_with": "antisymmetric La–O stretch of OH on three La (9%)", "modes": 6, "harmonic_per_cm": {"r²SCAN+rVV10": 515, "rev-vdW-DF2": 511, "PBEsol": 535}, "range_per_cm": [463, 557], "by_field_per_cm": {"normal": 522, "in_plane": 515}, "harmonic_with_D_per_cm": 406, "normal_intensity_km_per_mol": {"r²SCAN+rVV10": 20, "rev-vdW-DF2": 17, "PBEsol": 21}, "in_plane_intensity_km_per_mol": {"PBEsol": 830}}, {"assignment": "bend of OH on two La", "at": "O101", "share_percent": 73, "mixed_with": "bend of OH on three La (18%)", "modes": 1, "harmonic_per_cm": {"r²SCAN+rVV10": 456, "rev-vdW-DF2": 456, "PBEsol": 477}, "harmonic_with_D_per_cm": 360, "normal_intensity_km_per_mol": {"r²SCAN+rVV10": 12, "rev-vdW-DF2": 7.8, "PBEsol": 13}, "in_plane_intensity_km_per_mol": {"PBEsol": 6.0}}, {"assignment": "bend of OH on three La", "at": "O88 O91 O92 O100 O102", "share_percent": 62, "mixed_with": "antisymmetric La–O stretch of OH on three La (19%)", "modes": 6, "harmonic_per_cm": {"r²SCAN+rVV10": 405, "rev-vdW-DF2": 409, "PBEsol": 422}, "range_per_cm": [376, 440], "by_field_per_cm": {"normal": 421, "in_plane": 404}, "harmonic_with_D_per_cm": 319, "normal_intensity_km_per_mol": {"r²SCAN+rVV10": 17, "rev-vdW-DF2": 18, "PBEsol": 15}, "in_plane_intensity_km_per_mol": {"PBEsol": 670}}, {"assignment": "antisymmetric La–O stretch of OH on three La", "at": "O86 O90", "share_percent": 51, "mixed_with": "bend of OH on three La (25%)", "coupling_percent": 6, "modes": 4, "harmonic_per_cm": {"r²SCAN+rVV10": 385, "rev-vdW-DF2": 380, "PBEsol": 382}, "range_per_cm": [360, 397], "by_field_per_cm": {"normal": 366, "in_plane": 386}, "harmonic_with_D_per_cm": 333, "normal_intensity_km_per_mol": {"r²SCAN+rVV10": 12, "rev-vdW-DF2": 13, "PBEsol": 11}, "in_plane_intensity_km_per_mol": {"PBEsol": 340}, "bond_Å": {"r²SCAN+rVV10": 2.487, "rev-vdW-DF2": 2.488, "PBEsol": 2.48}, "force_constant_eV_per_Å2": 2.6, "lower_modes": "Most of the intensity with this assignment is in modes under 300 cm⁻¹, which aren't given, if all three directions of the field are summed."}], "strongest_left_out_for_their_coupling": ["La–O stretch of OH on three La", "symmetric La–O stretch of OH on three La", "symmetric La–O stretch of OH on two La"], "agreement": "rev-vdW-DF2's wavenumbers lie a mean 1.7% below r²SCAN+rVV10's, and it agrees on the order of 20 of 20 pairs of bands 20 to 200 cm⁻¹ apart. PBEsol's wavenumbers lie a mean 0.2% above r²SCAN+rVV10's, and it agrees on the order of 14 of 16 pairs of bands 20 to 200 cm⁻¹ apart.", "positions_Å": "O66 5.84 2.77 12.96; O86 10.23 -0.76 15.54; O87 4.15 2.24 15.46; O88 5.97 -3.33 16.03; O89 1.81 -0.81 15.64; O90 7.39 2.51 15.48; O91 1.84 3.54 16.15; O92 2.03 -3.54 16.07; O93 7.57 -0.29 16.14; H94 1.91 3.48 17.11; H95 2.08 -3.65 17.03; H96 6.84 -0.44 16.75; H97 5.86 -2.85 16.86; H98 1.81 -1.32 16.46; H99 7.50 2.23 16.40; O100 9.79 -3.61 15.98; O101 4.77 -0.55 16.31; O102 9.88 3.63 16.14; H103 9.78 -3.49 16.93; H104 4.02 -0.13 16.74; H105 9.63 3.61 17.07; H106 5.88 3.65 13.43; H107 9.73 -0.81 16.36; H108 4.01 2.23 16.41"}, "run_times": ["r²SCAN+rVV10 relaxation in VASP, after a rough warm-up in PBEsol (108 atoms): 1,212 s on 32 vCPUs (AMD EPYC).", "r²SCAN+rVV10 force constants and dipole derivatives by finite differences in VASP, after a rough warm-up in PBEsol, 6 runs (108 atoms): 7,276 to 12,206 s each on 32 vCPUs (AMD EPYC, Intel Xeon).", "rev-vdW-DF2 relaxation in VASP, after a rough warm-up in PBEsol (108 atoms): 2,923 s on 16 vCPUs (AMD EPYC).", "rev-vdW-DF2 force constants and dipole derivatives by finite differences in VASP, after a rough warm-up in PBEsol, 3 runs (108 atoms): 14,329 to 17,698 s each on 16 vCPUs (AMD EPYC, Intel Xeon).", "PBEsol relaxation in VASP, after a rough warm-up in PBEsol (108 atoms): 5,250 s on 16 vCPUs (AMD EPYC).", "PBEsol force constants and dipole derivatives by finite differences in VASP, after a rough warm-up in PBEsol, 3 runs (108 atoms): 8,344 to 12,538 s each on 16 vCPUs (AMD EPYC, Intel Xeon).", "PBEsol Born charges by perturbation theory in VASP, after a rough warm-up in PBEsol (108 atoms): 6,711 s on 16 vCPUs (AMD EPYC)."]}